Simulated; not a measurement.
{"formula": "Si2Te", "space_group": "Cmcm", "property": "surface energy and work function", "of": {"face": "(0 1 0)", "termination": "Te, with Si at 1.65 Å beneath it as cut"}, "method": {"name": "r²SCAN+rVV10 on a slab", "program": "dft", "known_error": "In our r²SCAN tests, work functions were 0.2 eV too low on average and up to 0.7 (37 faces of 16 crystals), and five elements' mean surface energies within 21% of measurement; compounds' are untested."}, "notes": ["The surface stress is rough: in our test on one face of a metal, it went from 0.8 to 1.9 N/m with the mesh and the thickness.", "Layers, chains or molecules can stay where the learned potential left them, with forces under the limit, so the outer atoms' moves are unsure.", "The cut breaks no bond between nearest neighbours.", "The slab is bare and stoichiometric. A learned potential (PET-OMat) chose its cut and starting positions, from which r²SCAN+rVV10 relaxed it. A reconstruction may have been missed, and no other thickness was tried.", "The values leave out spin–orbit coupling."], "structure": {"cell": {"a": 3.975, "b": 20.417, "c": 3.83}, "sites": [["Si", "4c", 0, 0.0336, 0.25], ["Si", "4c", 0, 0.5973, 0.25], ["Te", "4c", 0, 0.322, 0.25]], "relaxed_in": "r²SCAN+rVV10", "starting_structure": "a calculated one from the Alexandria database", "slab": {"atoms": 12, "thickness_A": 20.4, "surface_cell": {"a": 3.83, "b": 3.98, "gamma": 90.0}}}, "values": {"surface_energy_J_per_m2": 0.17, "cleavage_energy_meV_per_A2": 20.6, "work_function_eV": 4.13, "tensile_surface_stress_averaged_over_directions_N_per_m": 0.1, "outer_atoms_move_out_from_slab_middle_A": {"Te": -0.01}}, "ground_state": {"method": "r²SCAN+rVV10", "program": "dft", "energy_above_hull_meV_per_atom": 53, "magnetic_order": "none"}, "run_times": {"this_property": ["The learned potential PET-OMat, first guess at the structure, which DFT may not use (6 atoms): 8 s on 4 vCPUs (Intel Xeon).", "The learned potential PET-OMat, screening and relaxations of candidate slabs (at most 112 atoms, 14 faces): 2.4 min on 16 vCPUs (Intel Xeon).", "r²SCAN+rVV10 relaxation in a fixed cell (12 atoms, 100 k-points, cell with vacuum, 4 steps): 10 s on 16 vCPUs (AMD EPYC).", "r²SCAN+rVV10 single point, 2 runs: 31 s (12 atoms, 210 k-points, cell with vacuum) and 31 s (6 atoms, 1,470 k-points) on 4 vCPUs (Intel Xeon).", "Together these used 46 vCPU-minutes."]}}